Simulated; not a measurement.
{"formula": "LiAlBr4", "space_group": "I-4", "property": "band gap", "method": {"name": "HSE06, without phonons or spin–orbit coupling, but for the values that name the coupling", "program": "dft"}, "notes": ["Coordinates of k are in the reciprocal axes of the conventional cell."], "structure": {"cell": {"a": 5.766, "c": 10.722}, "sites": [["Li", "2a", 0, 0, 0], ["Al", "2c", 0, 0.5, 0.25], ["Br", "8g", 0.2429, 0.2748, 0.128]], "relaxed_in": "r²SCAN+rVV10", "starting_structure": "a calculated one from the Open Quantum Materials Database"}, "values": {"band_gap_eV": 5.72, "gap_type": "indirect", "valence_top_at": "zone-boundary point k = (0.5, 0.5, 0)", "conduction_bottom_at": "Γ", "least_direct_gap_eV": 5.86, "least_direct_gap_at": "Γ", "band_gap_with_spin_orbit_eV": 5.67}, "ground_state": {"method": "r²SCAN+rVV10", "program": "dft", "energy_above_hull_meV_per_atom": 7, "band_gap_eV": 5.08, "magnetic_order": "none"}, "notes_on_the_results": {"notes": ["The gap with spin–orbit coupling is HSE06's, less the 0.05 eV that the coupling takes from the gap in r²SCAN on this structure.", "The remaining notes are on the crystal's structure and ground state.", "The crystal lies 7 meV per atom above another structure of this formula, one built by analogy with a form of LiGaBr₄, in space group P2_1/c."], "on_the_method": {"known_error": "In our tests on ten ionic halides to which it gave 4 to 6 eV, HSE06 was 1.1 to 2.6 eV narrower than the measured band gap."}}, "run_times": {"this_property": ["HSE06 single point with band energies (6 atoms, 32 k-points, bands at 3 k-points): 11 s on 16 vCPUs (AMD EPYC).", "r²SCAN single point, 2 runs (6 atoms): 5 s (245 k-points) and 7 s (4×4×4 k-mesh) on 4 vCPUs (AMD EPYC).", "r²SCAN single point with band energies, 2 runs (6 atoms, 4×4×4 k-mesh): 3 s (bands at 17 k-points) and 9 s (bands at 63 k-points) on 4 vCPUs (AMD EPYC).", "r²SCAN+SOC single point with band energies (6 atoms, 4×4×4 k-mesh, with a search for the band edges over many further k-points): 16 s on 16 vCPUs (AMD EPYC).", "Together these used 8.8 vCPU-minutes.", "Of these, the runs added for a study of the band edges with spin–orbit coupling (methods run: r²SCAN, r²SCAN+SOC) used 5.9 vCPU-minutes.", "A calculation may also rest on runs that weren't added for it."]}}